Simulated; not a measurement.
{"formula": "LiPH2Se2", "space_group": "C2/m", "property": "one free layer's structure and bands, and the energy to peel it off the crystal", "method": {"name": "r²SCAN+rVV10, with HSE06 for the gap that is marked so", "program": "dft", "known_error": "In our tests its exfoliation energies lay within the wide scatter of measurements for three crystals and 35% under the one measurement for a fourth, the gaps of 11 monolayers were on average a fifth narrower than tunnelling spectra give on a substrate (which itself narrows them), and the ionisation energies of three dichalcogenides were within 0.15 eV of the usual values on a substrate, so that with the narrow gaps their affinities came out 0.4 to 0.6 eV too large, while wide-gap BN's ionisation energy was 1.5 eV too small. Those tests were all without HSE06."}, "notes": ["Here k is in the reciprocal vectors of the layer's cell.", "The layer's values leave out spin–orbit coupling.", "The shortest contact between the crystal's layers is H–H.", "The layer was relaxed with about 14 Å of vacuum between its images, keeping its symmetry, and wasn't tested for distortions or unstable vibrations. Its cell is converged to about 0.3% by its stress, with any steps made between relaxations in fixed cells.", "The space group and the ground state are the bulk crystal's, as are the sizes of the errors in the later notes, though their warnings about the method hold for the layer too.", "The remaining notes are on the crystal's structure and ground state.", "The gap in r²SCAN+rVV10 is typically 20 to 30% too narrow, by our tests."], "caution": "Some of these results are doubtful; see the notes after them.", "structure": {"free_layer": {"layer_group_in_its_standard_setting": "c2/m11", "cell": {"a": 6.188, "b": 6.188, "gamma": 111.41}, "columns": ["element", "x", "y", "height_Å"], "atoms": [["Li", 0.243, 0.243, 0.0], ["Li", 0.757, 0.757, 0.0], ["P", 0.2386, 0.7614, -1.643], ["P", 0.7614, 0.2386, 1.643], ["H", 0.1367, 0.5493, -2.329], ["H", 0.4507, 0.8633, -2.329], ["H", 0.5493, 0.1367, 2.329], ["H", 0.8633, 0.4507, 2.329], ["Se", 0.0296, 0.9704, -1.964], ["Se", 0.6856, 0.3144, -0.382], ["Se", 0.3144, 0.6856, 0.382], ["Se", 0.9704, 0.0296, 1.964]], "relaxed_in": "r²SCAN+rVV10"}, "bulk_crystal": {"cell": {"a": 10.231, "b": 6.909, "c": 6.557, "beta": 110.07}, "sites": [["Li", "4g", 0, 0.2434, 0], ["P", "4i", 0.2998, 0, 0.2688], ["H", "8j", 0.1229, 0.3399, 0.6177], ["Se", "4i", 0.1016, 0, 0.3223], ["Se", "4i", 0.2993, 0, 0.9378]], "relaxed_in": "r²SCAN+rVV10", "starting_structure": "a calculated one, made by putting other elements into a structure from the Materials Project or the Crystallography Open Database and relaxing it with the learned potential PET-OMat"}}, "values": {"exfoliation_energy_meV_per_Å2": 16.1, "exfoliation_energy_meV_per_atom": 47, "layer_band_gap_eV": 2.68, "layer_gap_is_direct": true, "layer_valence_top_at": "k = (0.5, −0.5)", "layer_conduction_bottom_at": "k = (0.5, −0.5)", "layer_band_gap_hse06_eV": 3.28, "layer_ionisation_energy_eV": 5.38, "layer_electron_affinity_eV": 2.7, "layer_magnetic_order": "none", "layer_thickness_between_outermost_nuclei_Å": 4.66, "layer_strain_when_freed_percent": {"least": -0.1, "greatest": 0.9}, "layer_spacing_in_the_crystal_Å": 6.16, "shortest_contact_between_layers_Å": 2.46}, "ground_state": {"method": "r²SCAN+rVV10", "program": "dft", "energy_above_hull_meV_per_atom": 8, "magnetic_order": "none"}, "notes_on_the_results": {"notes": ["Where the edges lie is less sure than the gap, since other valleys may come close.", "In HSE06, by the DFT code, at the same positions and without spin–orbit coupling, the layer's gap is 3.28 eV, direct or nearly so. The crystal's gap in HSE06 is 2.46 eV."]}, "run_times": {"this_property": ["r²SCAN+rVV10 single point, 3 runs (12 atoms): from 19 s (80 k-points) to 21 s (16 k-points, cell with vacuum) on 4 vCPUs (Intel Xeon), summing to 59 s.", "r²SCAN+rVV10 single point, 2 runs (12 atoms, 80 k-points): 5 s each on 16 vCPUs (AMD EPYC).", "r²SCAN+rVV10 relaxation in a fixed cell, 4 runs (12 atoms, 16 k-points, cell with vacuum, 5 steps): 6 to 7 s each on 16 vCPUs (AMD EPYC), summing to 27 s.", "r²SCAN+rVV10 single point with band energies (12 atoms, 16 k-points, bands at 52 k-points, cell with vacuum): 8 s on 16 vCPUs (AMD EPYC).", "r²SCAN+rVV10 single point with band energies (12 atoms, 16 k-points, bands at 10 k-points, cell with vacuum): 16 s on 4 vCPUs (Intel Xeon).", "HSE06 single point with band energies (12 atoms, 16 k-points, bands at 1 k-point, cell with vacuum): 7 s on 32 vCPUs (AMD EPYC).", "HSE06 single point with band energies (12 atoms, 48 k-points, bands at 3 k-points): 12 s on 16 vCPUs (AMD EPYC).", "Together these used 24 vCPU-minutes."]}}